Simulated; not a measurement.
{"formula": "CaEu2I6", "space_group": "P-31m", "property": "Bader charges", "method": {"name": "r²SCAN+rVV10, with Bader's analysis of the density", "program": "our DFT code", "known_error": "In our tests on over 100 crystals, our DFT code's and VASP's mean charges of an element differed by 0.01 e in the median, and by about 0.3 e at most, in perchlorates, where our DFT code's match a calculation with all the electrons."}, "notes": ["A Bader charge is not an oxidation state: in a salt it's usually smaller, and in an alloy it also counts how the atoms share the space.", "Our own script averages the atoms' charges, and gives any maximum of the density on a bond between two like atoms of a non-metal or metalloid to those atoms.", "The values leave out spin–orbit coupling.", "The remaining notes are on the crystal's structure and ground state.", "r²SCAN can make the volume of a compound of divalent Eu 5% too small.", "r²SCAN puts europium's filled 4f states too high, so the real gap may be much wider than r²SCAN's.", "With spin–orbit coupling a gap in r²SCAN+rVV10 is usually too narrow, so it needn't be nearer the real one than the gap without.", "r²SCAN+rVV10 can choose the wrong magnetic order, or give one to a crystal that really has none."], "caution": "The crystal's structure or ground state is in some doubt; see the notes after the results.", "structure": {"cell": {"a": 7.933, "c": 7.059}, "sites": [["Ca", "1a", 0, 0, 0], ["Eu", "2d", "1/3", "2/3", 0.5], ["I", "6k", 0.3327, 0, 0.2398]], "relaxed_in": "r²SCAN+rVV10", "starting_structure": "a calculated one from the Alexandria database"}, "values": {"mean_charges_e": {"Ca": 1.54, "Eu": 1.47, "I": -0.75}, "mean_basin_volumes_Å3": {"Ca": 15.0, "Eu": 22.1, "I": 53.7}}, "ground_state": {"method": "r²SCAN+rVV10", "program": "our DFT code", "energy_above_hull_meV_per_atom": 45, "magnetic_order": "ferromagnetic", "kind_of_order_is_decided_in_this_method": false}, "notes_on_the_results": {"notes": ["The remaining notes are on the crystal's structure and ground state.", "Another structure of this formula, one built by analogy in space group P2_1/c, lies 31 meV per atom below the crystal.", "The magnetic order is undecided, since the lowest states are too close to rank with confidence.", "The gap depends on the order: in r²SCAN+rVV10 and on the same k-points, another state, with opposed spins and no net moment, has a gap that is 0.11 eV wider."]}, "run_times": {"this_property": ["Our DFT code, r²SCAN+rVV10 single point with Bader charges (9 atoms, 150 k-points, spin-polarised): 41 s on 16 vCPUs (Intel Xeon)."]}}